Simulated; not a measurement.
{"formula": "CeNi2Si2", "space_group": "I4/mmm", "property": "optical response and colour of a metal", "method": {"name": "r²SCAN", "program": "dft", "known_error": "In our tests on 21 metals, its reflectance near 633 nm missed the measured one by 4 percentage points in the median, but by 19 to 28 in copper, TiN and AuAl₂, and in an earlier test by 38 in VN."}, "notes": ["The spectrum is that of independent particles, without local fields or spin–orbit coupling. The free electrons' damping isn't calculated, but taken as 0.1 eV. The transitions between bands are smeared by 0.1 eV, and their lifetimes, which would smooth peaks and dips, are left out.", "A reflectance is a flat surface's at normal incidence, and the colour is that of its mirror reflection in daylight. They and ε are means over polarisations. The film is free-standing and has that mean ε, and the sunlight is AM1.5G. The sphere is far smaller than the wavelength, and a value for a range is a mean over photon energy. The dip is the lowest clear local minimum from 390 to 750 nm, and its place is only rough.", "These are the figures of the magnetic order that is given, and can change much with that order. The plasma energy and colour can be far off if the moments are false. Correlation, which makes the electrons of a narrow f band heavier, is left out, so the real plasma energies are probably lower. r²SCAN misplaces the f levels of Ce, so the transitions from or to them are unreliable.", "The lowest plasmon is taken as the first energy at which ε₁ rises through zero with an ε₂ under 2, or under 5 if that zero is sharp. The strongest peak of energy loss can lie far higher. Over 8 eV ε₁ often grazes zero, so the plasmon can be many eV wide, and another zero could have counted. Its energy hasn't been tested against measurement.", "The remaining notes are on the crystal's structure and ground state.", "A real form can lie above another if it is made at high pressure or temperature. DFT can also misrank two forms, as r²SCAN puts rutile above anatase, and hcp Co above bcc.", "r²SCAN leaves the 4f electron of trivalent Ce at the Fermi level, which can make an insulator a metal. A partly filled 4f shell has several states in r²SCAN, and a calculation can end in one that is up to 0.1 eV per atom above the lowest.", "r²SCAN can give a metal moments that are too large, or that the real one lacks, and can choose the wrong order."], "caution": "The crystal's structure or ground state is in some doubt; see the notes after the results.", "structure": {"cell": {"a": 4.031, "c": 9.452}, "sites": [["Ce", "2a", 0, 0, 0], ["Ni", "4d", 0, 0.5, 0.25], ["Si", "4e", 0, 0, 0.3704]], "relaxed_in": "r²SCAN", "starting_structure": "a measured one from the Crystallography Open Database"}, "values": {"unscreened_plasma_energy_of_free_electrons_eV": 3.53, "least_unscreened_plasma_energy_over_polarisations_eV": 3.31, "polarisation_of_plasmon_and_onset": "along c", "lowest_plasmon_eV": 16.05, "interband_onset_eV": null, "reflectance_percent": {"450 nm": 34, "550 nm": 43, "633 nm": 54, "650 nm": 55}, "permittivity_at_633_nm": {"ε1": -3.9, "ε2": 12}, "dip_in_reflectance": {"wavelength_nm": 460, "reflectance_percent": 34}, "interband_ε2": {"0.5 eV": 56, "0.75 eV": 39, "1 eV": 36, "1.25 eV": 32, "1.5 eV": 27, "2 eV": 12, "3 eV": 11, "5 eV": 8.5}, "plasmonic_quality_−ε1/ε2_at_633_nm": 0.32, "colour_CIELAB": {"L*": 72, "a*": 7, "b*": 11, "C*": 13}, "sunlight_absorbed_by_an_opaque_piece_percent": 45, "daylight_through_a_10_nm_film_percent": 41, "width_of_hyperbolic_range_eV": 0.0, "absorption_of_a_small_sphere_in_water_um2_per_um3": {"400 to 700 nm": 20, "700 to 1350 nm": 5.2}, "mean_interband_ε2_from_800_to_2500_nm": 37}, "ground_state": {"method": "r²SCAN", "program": "dft", "energy_above_hull_meV_per_atom": 15, "magnetic_order": "ferromagnetic"}, "notes_on_the_results": {"notes": ["The free electrons' plasma energy is 3.53 eV (3.3 across c and 3.9 along c). The plasmon is given for light polarised along c, where the crystal conducts best. That polarisation's ε₁ first rises through zero at 2.41 eV, but with an ε₂ of 6.7 that is too damped to count as a plasmon. The lowest zero that is sharp, or has little loss, is the plasmon at 16.05 eV.", "Up to 8 eV, the mean ε₂ of the transitions between bands has local peaks of 11 at 3.1 eV and 10 at 6.3 eV. For light polarised along c, the ε₂ of the transitions between bands is already over 1 at 0.3 eV, the lowest energy that is looked at, so no onset is given. A clear window, in which it stays under 1 just above the plasmon, is looked for only where the plasmon lies under 5 eV.", "At 633 nm, depending on the polarisation, it reflects 52% across c and 56% along c, a contrast of 4 points.", "Between 0.5 and 5 eV, a small sphere of it in water absorbs with its most prominent peak at 2.35 eV, where its cross-section for each volume is 25 μm² per μm³ and ε is −1.1 + 7.1i for the polarisation that absorbs most. By 5 eV that cross-section has risen further, to 40. The sphere's plasmon needs ε₁ near −3.5 and a small ε₂.", "From 5.79 eV to 6.04 eV, ε₁ is negative for one polarisation and positive for another, and that is the widest of several such stretches. But to count as hyperbolic it has to be larger in size than ε₂ in both, and no such range is 0.05 eV wide. Within that stretch it comes nearest at 5.92 eV, where ε is −0.41 + 9.5i across c and 2.8 + 11i along c.", "The remaining notes are on the crystal's structure and ground state.", "The crystal lies 15 meV per atom above another structure of this formula, one built by analogy with a form of CePt₂Si₂, in space group P4/nmm."]}, "run_times": {"this_property": ["r²SCAN single point with independent-particle optics (5 atoms, 1,152 k-points, 46 empty bands, spin-polarised): 29 min on 4 vCPUs (AMD EPYC)."]}}